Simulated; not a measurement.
{"formula": "Rh2IrIn3", "space_group": "Cmmm", "property": "band gap", "method": {"name": "HSE06, without phonons or spin–orbit coupling", "program": "dft", "known_error": "In our tests HSE06 closed several narrow gaps, of up to 0.3 eV, and an optical one of 0.75 eV. A zero can also be false where the real crystal has a lower symmetry."}, "values": {"band_gap_eV": 0.0, "band_gap_with_spin_orbit_eV": null}, "structure": {"cell": {"a": 4.56, "b": 13.679, "c": 6.367}, "sites": [["Rh", "2a", 0, 0, 0], ["Rh", "2d", 0, 0, 0.5], ["Rh", "4i", 0, 0.3332, 0], ["Ir", "4j", 0, 0.333, 0.5], ["In", "4l", 0, 0.5, 0.2486], ["In", "8n", 0, 0.1659, 0.2476]], "relaxed_in": "r²SCAN", "starting_structure": "a calculated one from the Alexandria database"}, "ground_state": {"method": "r²SCAN", "program": "dft", "energy_above_hull_meV_per_atom": 33, "band_gap_eV": 0.0, "band_gap_with_spin_orbit_eV": 0.0, "magnetic_order": "none"}, "notes_on_the_results": {"notes": ["HSE06 with spin–orbit coupling wasn't run, since so plain a metal would have no gap with it either."]}, "run_times": {"this_property": ["HSE06 single point with band energies (12 atoms, 72 k-points, bands at 6 k-points): 36 s on 16 vCPUs (AMD EPYC)."]}}